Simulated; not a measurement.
{"formula": "C6H14MgN8O14", "space_group": "P-1", "property": "orbital make-up of the electronic states", "method": {"name": "r²SCAN+rVV10, with Löwdin's projections of the states", "program": "our DFT code", "known_error": "In our tests on 61 crystals, our DFT code and VASP agreed within 0.05 eV on a centre and 1 point on a share nine times in ten, but another choice of orbitals often changes a share by 10 to 60% of itself, and typically moves a centre by 0.1 eV, or by 0.3 for an early metal's d and 0.7 for a metal's p."}, "notes": ["Our DFT code projects the states on free atoms' orbitals, made orthogonal by Löwdin's method, and our own script averages over energy, so counts and shares are approximate.", "A shell's centre is the mean energy of the middle 80% of its filled states, over all its element's atoms, and its marks are the means around their 10% and 90% points. Its count includes its share of the bonds, so a formally empty shell has one too.", "What a shell has below the lowest energy that is counted, as in the 2s bands of N, O and F, is left out, so its count can be short.", "Energies are from the valence-band top, and states are counted down to −12 eV. A shell may have gaps between its marks, so its centre is a mean and needn't be a level. Weight in a distant band can pull a mark far out, and the centre too.", "The shares of the highest filled and the lowest empty state are means over any states that are degenerate with them. Those within 0.3 eV can differ, since a flatter band nearby can outweigh that state.", "The rest of the states lies in shells that aren't named, such as most elements' outer s, or in no orbital, as between the atoms. Most metals' empty p shells aren't projected on, so their neighbours' counts and shares take in part of that weight.", "The remaining notes are on the crystal's structure and ground state.", "In a crystal of molecules, the gap in r²SCAN+rVV10 was typically 35 to 45% narrower than by G₀W₀ in our tests."], "caution": "The crystal's structure or ground state is in some doubt; see the notes after the results.", "structure": {"cell": {"a": 6.138, "b": 7.788, "c": 8.955, "alpha": 76.14, "beta": 80.4, "gamma": 78.33}, "sites": [["Mg", "1a", 0, 0, 0], ["C", "2i", 0.2832, 0.6735, 0.4629], ["C", "2i", 0.3498, 0.6729, 0.6042], ["C", "2i", 0.4605, 0.2405, 0.44], ["O", "2i", 0.0662, 0.5427, 0.7531], ["O", "2i", 0.1512, 0.218, 0.9691], ["O", "2i", 0.1016, -0.0102, 0.7701], ["O", "2i", 0.1626, 0.1167, 0.4218], ["O", "2i", 0.2878, 0.8289, 0.0596], ["O", "2i", 0.3513, 0.5502, 0.8637], ["O", "2i", 0.3868, 0.1948, 0.2129], ["N", "2i", 0.2518, 0.5856, 0.7495], ["N", "2i", 0.3277, 0.1822, 0.3523], ["N", "2i", 0.4219, 0.7527, 0.3469], ["N", "2i", 0.4226, 0.1936, 0.5941], ["H", "2i", -0.0079, 0.0281, 0.3001], ["H", "2i", 0.0868, 0.3371, 0.9164], ["H", "2i", 0.1456, 0.6194, 0.4413], ["H", "2i", 0.2088, 0.0657, 0.7074], ["H", "2i", 0.2268, 0.2314, 0.0512], ["H", "2i", 0.3599, 0.8006, 0.1557], ["H", "2i", 0.3703, 0.7528, 0.9917]], "relaxed_in": "r²SCAN+rVV10", "starting_structure": "a measured one from the Crystallography Open Database"}, "values": {"filled_shells": {"C 2p": {"electrons_per_atom": 2.6, "centre_eV": -4.54, "lower_mark_eV": -9.9, "upper_mark_eV": -0.2}, "O 2p": {"electrons_per_atom": 4.7, "centre_eV": -3.08, "lower_mark_eV": -7.5, "upper_mark_eV": -0.5}, "N 2p": {"electrons_per_atom": 2.6, "centre_eV": -4.74, "lower_mark_eV": -8.6, "upper_mark_eV": -0.2}, "H 1s": {"electrons_per_atom": 0.4, "centre_eV": -6.25, "lower_mark_eV": -8.3, "upper_mark_eV": -3.4}}, "shares_within_0.3_eV_of_the_valence_band_top_percent": {"N 2p": 35, "O 2p": 29, "C 2p": 28, "the rest": 7}, "shares_within_0.3_eV_of_the_conduction_band_bottom_percent": {"O 2p": 48, "N 2p": 39, "C 2p": 11, "the rest": 2}, "shares_of_the_highest_filled_state_percent": {"C 2p": 48, "N 2p": 34, "O 2p": 17, "the rest": 1}, "shares_of_the_lowest_empty_state_percent": {"O 2p": 49, "N 2p": 37, "C 2p": 11, "H 1s": 1, "the rest": 2}}, "ground_state": {"method": "r²SCAN+rVV10", "program": "our DFT code", "energy_above_hull_meV_per_atom": 464, "magnetic_order": "none"}, "notes_on_the_results": {"notes": ["The remaining notes are on the crystal's structure and ground state.", "The crystal's relaxation moved far from the starting structure."]}, "run_times": {"this_property": ["Our DFT code, r²SCAN+rVV10 single point with density of states (43 atoms, 60 k-points, 560-point k-mesh for the density of states): 98 s on 16 vCPUs (AMD EPYC)."]}}